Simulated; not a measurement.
{"property": "XPS core-level shifts at a defect", "host": "tetragonal SrTiO₃", "formula": "SrTiO3", "space_group": "I4/mcm", "defect": "F on a site of O next to a vacancy of Ti", "symbol": "F_O–v_Ti(-3)", "charge": -3, "series": ["Core-level shifts of F in tetragonal SrTiO₃", "Core-level shifts of the host's atoms around a guest on a site of O next to a vacancy of Ti in tetragonal SrTiO₃"], "method": "Every value is calculated by DFT, and not measured, in the plane-wave PAW program VASP 6.6.1. The cell has 130 sites, on a lattice from r²SCAN in our DFT code, with one mean-value k-point, a cutoff of 410 eV and the PAW files F, O, Sr_sv and Ti_sv. The start is the lowest state of this charge in an earlier search of many sites, shapes and spins, in r²SCAN and HSE06. Its relaxation is in the meta-GGA r²SCAN, as a closed shell. That state's bonds, charges and core levels are used to choose at most three atoms, within 5.5 Å of the defect. On that structure, r²SCAN, the screened hybrid HSE06 and the GGA PBEsol give each one's binding energy as the difference of two total energies (ΔSCF), without and with a whole core hole. Its electron leaves the cell, the valence electrons relax, and the atoms and the other core electrons are held. The hole has no spin, and there is no spin–orbit coupling. Such an energy holds a constant of the PAW file, so only its shift is given, from a reference in the same supercell. Our own code aligns each cell with the perfect one by its far atoms' core levels, and takes out the potential of a charged defect's images, as Kumagai and Oba's point charges (Phys. Rev. B 89, 195205) in the crystal's calculated static permittivity. Bader charges are from critic2, with the smooth valence density summed in the whole density's basins, so they can differ from all-electron ones. The warm-ups start from neutral atoms' density, which in a charged cell draws a harmless warning from VASP's mixer (BRMIX).", "definitions": "A positive shift is to a higher binding energy. It's that between two peaks of one sample, with one Fermi level, in the limit of few defects. A defect that moves the Fermi level also moves all the peaks together, which isn't counted. A charged defect's own potential is counted, with no screening by free carriers or by a nearby defect of the other sign. The initial-state part is from the Kohn–Sham core level in the ground state, and the screening part is the rest, which is negative where the electrons screen the hole better than at the reference. The final state is the one that an SCF with a closed shell reached, and there are no satellites, widths or intensities. Few atoms lie beside a dilute defect, so a shift doesn't show that its peak could be seen. A small v is a vacancy.", "lab_check": "This method missed its lab check, whose mark was a mean miss of 25%. On 36 shifts of a host's atom with one or two known bonds changed, r²SCAN's mean miss was 0.63 eV, or 56% of the measured shifts' mean size (59% in HSE06 and 52% in PBEsol). Of the 34 that were measured at 0.3 eV or more, it gave 33 the right sign and 1 almost no shift, but it gave the smaller shift of Si–H in silicon the wrong sign. All are lines of O, C, Si, Ge or As, so no metal's line was checked, and none was measured at a lone defect in a bulk crystal. They are of the same bond at a surface, at an interface or in a film, where its strain, screening and charge differ. Our shift was too large in 13 of the 14 where our defect was charged (mostly O–H), and too small in 15 of the 22 where it was neutral. On 6 shifts between two forms of a guest, mostly in heavily doped or implanted samples, r²SCAN's mean miss was 2.55 eV (89%), with every sign right. Most of that miss is from two shifts in SiO₂ between forms of opposite charge, which it made about 2.5 times too large.", "known_error": "In our tests in r²SCAN, a cell about twice as large moved 35 shifts at 16 charged defects by a mean 0.02 eV (1.5% of their mean size) and at most 0.08, and 12 shifts at 6 neutral ones by a mean 0.04 eV (6%) and at most 0.15, at a deep defect in silicon. A cutoff of 600 eV with harder PAW files for the light elements moved 20 shifts by a mean 0.01 eV (0.7%). Like atoms' core levels in the perfect cells differ by up to 0.04 eV, and mostly by under 0.01, so a shift of under 0.1 eV means little. Searching 61 defects again, with three times the random moves, found a lower state at 7 of their 183 stable charges (4%).", "lines": [{"line": "F 1s", "atom": "F1", "which": "the defect's own F", "neighbours_in_r²SCAN": "1 Ti at 2.03 Å and 4 Sr at 2.54 to 2.79 Å", "Bader_charge_in_r²SCAN_e": -0.82, "against": "the line of F_O(+1) in the same crystal", "shift_eV": {"r²SCAN": -0.9, "HSE06": -0.95, "PBEsol": -0.8}, "agreement_between_methods": "The three methods agree on the sign. They span 0.15 eV, or 17% of their mean size.", "parts_in_r²SCAN_eV": {"initial_state": -0.9, "screening": 0.0}, "alignment_and_images_included_in_r²SCAN_eV": -0.15, "reference_sites_in_r²SCAN": [{"neighbours": "2 Ti at 2.11 Å, 4 Sr at 2.67 to 2.92 Å and 6 O at 2.70 to 2.73 Å", "Bader_charge_e": -0.84}]}, {"line": "Sr 3d", "atom": "Sr8", "which": "the Sr whose bonds the defect changes most, or one of several such, which is on or near a site of its own, 2.5 Å from the nearest part of the defect", "neighbours_in_r²SCAN": "1 F at 2.54 Å and 11 O at 2.63 to 3.01 Å", "Bader_charge_in_r²SCAN_e": 1.63, "against": "the line of Sr in the perfect crystal", "shift_eV": {"r²SCAN": 0.17, "HSE06": 0.18, "PBEsol": 0.18}, "agreement_between_methods": "The three methods agree on the sign. They span 0.01 eV, or 6% of their mean size.", "parts_in_r²SCAN_eV": {"initial_state": 0.14, "screening": 0.03}, "alignment_and_images_included_in_r²SCAN_eV": -0.14, "reference_sites_in_r²SCAN": [{"neighbours": "12 O at 2.67 to 2.85 Å", "Bader_charge_e": 1.63}]}, {"line": "O 1s", "atom": "O6", "which": "the O whose bonds the defect changes most, or one of several such, which is on or near a site of its own, 2.1 Å from the nearest part of the defect", "neighbours_in_r²SCAN": "1 Ti at 1.78 Å and 4 Sr at 2.51 to 2.78 Å", "Bader_charge_in_r²SCAN_e": -1.22, "against": "the line of O on the same kind of site in the perfect crystal", "shift_eV": {"r²SCAN": -0.52, "HSE06": -0.55, "PBEsol": -0.46}, "shift_from_the_mean_line_of_all_its_sites_eV": {"r²SCAN": -0.52, "HSE06": -0.56, "PBEsol": -0.47}, "agreement_between_methods": "The three methods agree on the sign. They span 0.09 eV, or 18% of their mean size.", "parts_in_r²SCAN_eV": {"initial_state": -0.56, "screening": 0.04}, "alignment_and_images_included_in_r²SCAN_eV": -0.14, "reference_sites_in_r²SCAN": [{"is_this_atom's": true, "share": 0.67, "neighbours": "2 Ti at 1.96 Å and 4 Sr at 2.67 to 2.85 Å", "Bader_charge_e": -1.31, "shift_from_the_mean_eV": 0.0}, {"share": 0.33, "neighbours": "2 Ti at 1.96 Å and 4 Sr at 2.76 Å", "Bader_charge_e": -1.31, "shift_from_the_mean_eV": 0.01}]}], "structure_in_r²SCAN": {"shape": "One F lies on a 6-fold site of O, with 1 Ti at 2.03 Å and 4 Sr at 2.54 to 2.79 Å. A 6-fold site of Ti is empty, 2.00 Å from the F. The site of O that holds F is of kind 1 of 2, which has 2 Ti at 1.96 Å and 4 Sr at 2.67 to 2.85 Å in the perfect crystal.", "largest_force_eV_per_Å": 0.03, "triplet_above_the_closed_shell_at_this_structure_and_k_point_eV": 2.74, "nearest_and_most_shifted_atoms": {"columns": "atom, x, y and z (Å from the defect's middle), Bader charge (e), and initial-state shift (eV; F 1s, O 1s, Sr 3d and Ti 2p) from its own site in the perfect crystal, or for one of the defect's own atoms from its reference", "rows": ["F1 -0.761 -0.646 0.003 -0.82 -0.90", "Ti2 -2.068 -2.199 -0.003 +2.27 -0.12", "O3 0.745 0.641 -2.102 -1.22 -0.56", "O4 2.114 -0.961 0.014 -1.21 -0.54", "O5 0.731 0.622 2.098 -1.22 -0.53", "O6 -0.612 2.240 -0.023 -1.22 -0.56", "O7 2.357 2.047 -0.003 -1.22 -0.49", "Sr8 -1.891 0.660 1.871 +1.63 +0.14", "Sr9 -1.874 0.663 -1.874 +1.63 +0.12", "O10 -1.942 -2.058 -1.937 -1.32 +0.07", "O11 -1.919 -2.069 1.951 -1.32 +0.06", "O12 -3.442 -0.852 0.016 -1.33 -0.01", "O13 -0.457 -3.323 -0.010 -1.32 -0.01", "Sr14 0.762 -2.017 1.893 +1.62 +0.03", "Sr15 0.763 -2.000 -1.903 +1.62 +0.05", "Sr16 0.763 3.229 1.833 +1.62 +0.03", "Ti17 3.474 -2.102 -0.014 +2.24 -0.66", "Ti18 -1.976 3.380 0.005 +2.24 -0.66", "Ti19 0.756 0.630 -3.881 +2.24 -0.65", "Ti20 0.743 0.611 3.877 +2.24 -0.62", "Ti21 3.530 3.382 -0.005 +2.24 -0.61"]}, "references": {"F_O(+1)": "One F lies on a 6-fold site of O, with 2 Ti at 2.11 Å, 2 Sr at 2.67 to 2.69 Å and 6 O at 2.70 to 2.73 Å. The site of O that holds F is of kind 1 of 2, which has 2 Ti at 1.96 Å and 4 Sr at 2.67 to 2.85 Å in the perfect crystal."}, "primitive_cell_Å": ["-5.5178 0.0000 0.0000", "0.0000 -5.5178 0.0000", "2.7589 2.7589 3.9129"], "supercell_matrix": [[-2, 1, 0], [-1, -1, 1], [2, 1, 3]], "nearest_image_Å": 12.3}, "run_times": ["r²SCAN relaxation in VASP, with core levels and a triplet's single point, 2 runs (129 to 130 atoms): 971 to 1,159 s each on 16 vCPUs (AMD EPYC).", "r²SCAN relaxation of the perfect cell in VASP, with core levels and Bader charges (130 atoms): 259 s on 16 vCPUs (AMD EPYC).", "r²SCAN single point in VASP, and its Bader charges in critic2, 3 runs (129 to 130 atoms): 262 to 336 s each on 16 vCPUs (AMD EPYC).", "r²SCAN single points without a core hole and with each, in VASP, from a semilocal warm-up, 4 runs (129 to 130 atoms): 279 to 1,237 s each on 16 vCPUs (AMD EPYC, Intel Xeon).", "HSE06 single point without a core hole, in VASP, from a semilocal warm-up, 3 runs (129 to 130 atoms): 858 to 1,361 s each on 16 vCPUs (AMD EPYC).", "HSE06 single point with a core hole, in VASP, from a semilocal warm-up, 7 runs (129 to 130 atoms): 706 to 1,377 s each on 16 vCPUs (AMD EPYC, Intel Xeon).", "PBEsol single points without a core hole and with each, in VASP, from a semilocal warm-up, 4 runs (129 to 130 atoms): 151 to 1,095 s each on 16 vCPUs (AMD EPYC).", "PBEsol single point without a core hole, in VASP, from a semilocal warm-up (130 atoms): 203 s on 16 vCPUs (AMD EPYC)."]}